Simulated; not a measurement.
{"formula": "Ag3Fe(AsO4)2", "space_group": "C2/m", "property": "electric field gradients and quadrupole couplings", "method": {"name": "r²SCAN+U (U = 2.5 eV on Fe)", "program": "dft", "known_error": "In our tests on 74 crystals, none a known magnet or with a U, 83 quadrupole couplings lay typically 10% from the measured ones, but small ones can be far off, and in four salts with nearly degenerate d orbitals Fe's Mössbauer splittings were mostly 1.6 to 3 times too large."}, "notes": ["The gradients are for atoms at rest. Vzz is the tensor's principal value of largest size. A coupling is the size of eQVzz/h, for the isotope's tabulated quadrupole moment Q (Stone, IAEA, INDC(NDS)-0833, 2021). A site's number counts its element's sites in the structure's order.", "The gradients are those of the magnetic state, whose order, uneven filling of the orbitals or slight distortion can give a site a gradient or an asymmetry that the structure's symmetry forbids. Where it makes a site's atoms differ, the largest is given. An NQR line leaves out the hyperfine field of that order, which would split it.", "The remaining notes are on the crystal's structure and ground state.", "In our tests on oxides, the gap in r²SCAN with a U missed measured ones by 0.5 eV on average, and was about as often too wide as too narrow.", "r²SCAN+U can choose the wrong magnetic order, or give one to a crystal that really has none."], "values": {"sites": {"Ag1": {"Vzz_1e21_V_per_m2": -12.4, "asymmetry": 0.66}, "Ag2": {"Vzz_1e21_V_per_m2": -9.59, "asymmetry": 0.24}, "Fe": {"Vzz_1e21_V_per_m2": 2.93, "asymmetry": 0.51}, "As": {"Vzz_1e21_V_per_m2": 2.1, "asymmetry": 0.32, "Vzz_axis": "along b", "isotope": "75As", "quadrupole_coupling_size_MHz": 15.8, "highest_NQR_line_MHz": 8.02}, "O1": {"Vzz_1e21_V_per_m2": 14.0, "asymmetry": 0.45, "isotope": "17O", "quadrupole_coupling_size_MHz": 8.65, "highest_NQR_line_MHz": 2.5}, "O2": {"Vzz_1e21_V_per_m2": 13.1, "asymmetry": 0.31, "isotope": "17O", "quadrupole_coupling_size_MHz": 8.12, "highest_NQR_line_MHz": 2.39}, "O3": {"Vzz_1e21_V_per_m2": 12.2, "asymmetry": 0.33, "isotope": "17O", "quadrupole_coupling_size_MHz": 7.53, "highest_NQR_line_MHz": 2.21}}}, "structure": {"cell": {"a": 8.837, "b": 5.576, "c": 7.3, "beta": 93.97}, "sites": [["Ag", "2a", 0, 0, 0], ["Ag", "4i", 0.3271, 0, 0.8154], ["Fe", "2c", 0, 0, 0.5], ["As", "4i", 0.3421, 0, 0.3039], ["O", "4i", 0.227, 0, 0.478], ["O", "4i", 0.2414, 0, 0.0998], ["O", "8j", 0.0386, 0.2581, 0.6934]], "relaxed_in": "r²SCAN+U (U = 2.5 eV on Fe)", "starting_structure": "a calculated one, made by putting other elements into a structure from the Materials Project or the Crystallography Open Database and relaxing it with the learned potential PET-OMat"}, "ground_state": {"method": "r²SCAN+U", "program": "dft", "energy_above_hull_meV_per_atom": 6, "magnetic_order": "antiferromagnetic"}, "notes_on_the_results": {"notes": ["By Löwdin's projections, As's p orbital along the axis of Vzz holds 0.69 electrons, and the two across it 0.67 each on average. These counts move charge from anions to cations, so they compare only between sites with like neighbours, and to about 0.03 electron. In our tests an imbalance of under 0.2 electron followed the gradient poorly."]}, "run_times": {"this_property": ["r²SCAN+U single point with electric field gradients (28 atoms, 128 k-points, spin-polarised): 51 s on 16 vCPUs (AMD EPYC).", "r²SCAN+U single point (28 atoms, 128 k-points, spin-polarised): 62 s on 16 vCPUs (AMD EPYC).", "Together these used 30 vCPU-minutes."]}}